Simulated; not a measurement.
{"formula": "Ta2AlC", "space_group": "P6_3/mmc", "property": "the elastic constants, and the bulk, shear and Young's moduli", "method": {"name": "small strains, starting from the crystal as relaxed in rev-vdW-DF2", "program": "VASP 6.6.1", "run_in": "rev-vdW-DF2", "as_run": ["VASP strained the relaxed crystal, in rev-vdW-DF2."], "in_general": "The cell is strained slightly along each independent direction, its atoms are relaxed, and the elastic constants are read from the stresses, in the ground state's own method and magnetic order. The moduli are Hill's means for a dense polycrystal at 0 K. They say how a perfect crystal gives at first, and nothing of when it yields or breaks. Our DFT code, VASP or ABINIT gives the forces and stresses, and our own scripts fit the constants to them. Outside our DFT code they also relax the atoms, and they correct VASP's stress for its cutoff."}, "notes": ["VASP strained the relaxed crystal, in rev-vdW-DF2."], "structure": {"cell": {"a": 3.084, "c": 13.894}, "sites": [["Ta", "4f", "1/3", "2/3", 0.5903], ["Al", "2c", "1/3", "2/3", 0.25], ["C", "2a", 0, 0, 0]], "relaxed_in": "rev-vdW-DF2", "starting_structure": "a calculated one from the Materials Project"}, "values": {"bulk_modulus_in_GPa": 199, "shear_modulus_in_GPa": 125, "Young's_modulus_in_GPa": 310}, "notes_on_the_results": {"notes": ["Elastic constants in GPa (atoms relaxed under strains of about 2%, x along a and y in the plane of a and b): C₁₁ = 345, C₁₂ = 119, C₁₃ = 133, C₃₃ = 332, C₄₄ = 155.", "A polycrystal, by Hill's mean: bulk modulus 199 GPa, shear modulus 125 GPa, Young's modulus 310 GPa, Poisson's ratio 0.24."]}, "run_times": {"this_calculation": ["The learned potential PET-OMat, finite-difference Hessian to precondition DFT's relaxation, 4 runs (8 atoms): 9 to 10 s each on 4 vCPUs (AMD EPYC), summing to 37 s.", "VASP, rev-vdW-DF2 relaxation in a fixed cell for the elastic constants, 4 runs (8 atoms, 2,420 k-points, 3 steps): 3.3 to 20 min each on 16 vCPUs, summing to 39 min.", "Together these used 11 vCPU-hours."]}}